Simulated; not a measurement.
{"formula": "Ba3Ti3O6(BO3)2", "space_group": "P-62m", "property": "Raman spectrum", "method": {"name": "harmonic modes at Γ, from force constants, Born charges and Raman tensors by perturbation theory in r²SCAN, with Placzek's formula for a powder's areas at 532 nm and 300 K, off resonance", "program": "The DFT code, with our own scripts for the modes, their symmetries and their areas", "known_error": "In our tests on 40 insulators, half of 110 measured Raman lines were met within 1.4%, and nine in ten within 7%; none of those crystals had an imaginary mode at Γ."}, "notes": ["Strongest means of largest area. Widths aren't calculated, and a narrow line may stand taller.", "A mode whose frequency is imaginary or zero has no Raman strength.", "Only a few kinds of bond are examined in naming a mode's motion, so it may also stretch others.", "A negative frequency is an imaginary one.", "Stability away from Γ wasn't calculated.", "The remaining notes are on the crystal's structure and ground state.", "The gap in r²SCAN is typically 20 to 30% too narrow, by our tests."], "caution": "Some of these results are doubtful; see the notes after them.", "values": {"lines_allowed_by_symmetry": 25, "strongest_line_cm-1": null, "strongest_line_percent_of_area": null, "strongest_line_efficiency_1e-9_per_cm_per_sr": null, "total_efficiency_1e-9_per_cm_per_sr": null, "lines": [{"frequency_cm-1": -153, "symmetry": "E″", "area_percent_of_strongest": null, "kinetic_energy_and_motion": "Ti 71%, O 29%; stretches Ti–O"}, {"frequency_cm-1": 80, "symmetry": "E′", "area_percent_of_strongest": null, "kinetic_energy_and_motion": "Ba 91%"}, {"frequency_cm-1": 84, "symmetry": "E″", "area_percent_of_strongest": null, "kinetic_energy_and_motion": "Ba 93%"}, {"frequency_cm-1": 87, "symmetry": "A1′", "area_percent_of_strongest": null, "kinetic_energy_and_motion": "Ba 98%"}, {"frequency_cm-1": 113, "symmetry": "E′", "area_percent_of_strongest": null, "kinetic_energy_and_motion": "Ba 45%, O 40%"}, {"frequency_cm-1": 118, "symmetry": "E″", "area_percent_of_strongest": null, "kinetic_energy_and_motion": "O 71%, Ti 25%; turns BO₃ groups"}, {"frequency_cm-1": 174, "symmetry": "E′", "area_percent_of_strongest": null, "kinetic_energy_and_motion": "O 75%, Ti 18%"}, {"frequency_cm-1": 193, "symmetry": "E″", "area_percent_of_strongest": null, "kinetic_energy_and_motion": "O 98%; turns BO₃ groups"}, {"frequency_cm-1": 197, "symmetry": "A1′", "area_percent_of_strongest": null, "kinetic_energy_and_motion": "O 99%; turns BO₃ groups"}, {"frequency_cm-1": 225, "symmetry": "E′", "area_percent_of_strongest": null, "kinetic_energy_and_motion": "O 52%, Ti 38%; stretches Ti–O"}, {"frequency_cm-1": 249, "symmetry": "A1′", "area_percent_of_strongest": null, "kinetic_energy_and_motion": "O 74%, Ti 26%"}, {"frequency_cm-1": 288, "symmetry": "E′", "area_percent_of_strongest": null, "kinetic_energy_and_motion": "O 90%"}, {"frequency_cm-1": 301, "symmetry": "E′", "area_percent_of_strongest": null, "kinetic_energy_and_motion": "O 63%, Ti 30%"}, {"frequency_cm-1": 306, "symmetry": "E″", "area_percent_of_strongest": null, "kinetic_energy_and_motion": "O 99%"}, {"frequency_cm-1": 330, "symmetry": "E′", "area_percent_of_strongest": null, "kinetic_energy_and_motion": "O 85%"}, {"frequency_cm-1": 424, "symmetry": "A1′", "area_percent_of_strongest": null, "kinetic_energy_and_motion": "O 81%, Ti 19%"}, {"frequency_cm-1": 426, "symmetry": "E″", "area_percent_of_strongest": null, "kinetic_energy_and_motion": "O 98%; stretches Ti–O"}, {"frequency_cm-1": 460, "symmetry": "A1′", "area_percent_of_strongest": null, "kinetic_energy_and_motion": "Ti 52%, O 46%"}, {"frequency_cm-1": 473, "symmetry": "E′", "area_percent_of_strongest": null, "kinetic_energy_and_motion": "Ti 48%, O 45%"}, {"frequency_cm-1": 598, "symmetry": "E′", "area_percent_of_strongest": null, "kinetic_energy_and_motion": "O 86%; bends BO₃ groups"}, {"frequency_cm-1": 612, "symmetry": "E′", "area_percent_of_strongest": null, "kinetic_energy_and_motion": "O 88%; bends BO₃ groups"}, {"frequency_cm-1": 729, "symmetry": "E′", "area_percent_of_strongest": null, "kinetic_energy_and_motion": "O 90%; stretches Ti–O"}, {"frequency_cm-1": 1013, "symmetry": "A1′", "area_percent_of_strongest": null, "kinetic_energy_and_motion": "O 100%; stretches B–O symmetrically"}, {"frequency_cm-1": 1271, "symmetry": "E′", "area_percent_of_strongest": null, "kinetic_energy_and_motion": "B 73%, O 27%; stretches B–O antisymmetrically"}, {"frequency_cm-1": 1326, "symmetry": "E′", "area_percent_of_strongest": null, "kinetic_energy_and_motion": "B 68%, O 31%; stretches B–O antisymmetrically"}], "optical_modes_by_where_symmetry_allows_them": {"Raman": "6A1′ + 6E″", "infrared": "5A2″", "Raman and infrared": "13E′", "neither Raman nor infrared": "2A1″ + 6A2′"}, "mean_electronic_permittivity": 4.59}, "structure": {"cell": {"a": 8.8, "c": 3.814}, "sites": [["Ba", "3f", 0.4041, 0, 0], ["Ti", "3g", 0.7657, 0, 0.5], ["B", "2d", "1/3", "2/3", 0.5], ["O", "3f", 0.7363, 0, 0], ["O", "3g", 0.1855, 0, 0.5], ["O", "6k", 0.1858, 0.6813, 0.5]], "relaxed_in": "r²SCAN", "starting_structure": "a measured one from the Crystallography Open Database"}, "ground_state": {"method": "r²SCAN", "program": "dft", "energy_above_hull_meV_per_atom": 14, "magnetic_order": "none"}, "notes_on_the_results": {"notes": ["By the unsettled areas, the line of largest area above 50 cm⁻¹, at 301 cm⁻¹ and of symmetry E′, has an efficiency of 263 × 10⁻⁹ per cm and steradian, and 27% of the area of all the transverse lines above 50 cm⁻¹. Together, they have 993 × 10⁻⁹ per cm and steradian.", "The line at 426 cm⁻¹ is 78% as strong as the strongest, so the calculation's error could make them change places.", "No strongest line or area counts as a value, since the structure is unstable as calculated.", "With a least direct gap of only 3.00 eV in r²SCAN, the Raman strengths are rough, and in our test a gap of 1.2 eV gave ZnO the wrong strongest line. They grow fast as a gap narrows, so any error in the gap shows in them, and a laser of 2.33 eV that is near the real gap, or above it, gives other strengths, by resonance.", "An imaginary frequency means that in r²SCAN the crystal would distort along that vibration. Moving the atoms along the vibration at 157i cm⁻¹ would lower the space group to P31m.", "Polar modes are given at their transverse frequencies, with only the Raman area that is scattered within about 15 cm⁻¹ of those. Their longitudinal and oblique waves scatter at other frequencies, up to 1375 cm⁻¹, and are left out of the lines, the total and the shares.", "An imaginary mode, A2″ at 157i cm⁻¹, isn't Raman-active, and so isn't among the lines."]}, "run_times": {"this_property": ["r²SCAN DFPT Γ-point phonons, permittivity and Born charges with their ground state (20 atoms, 63 k-points, further k-points of its own for the field's response): 2.0 min on 4 vCPUs (AMD EPYC 9R45).", "r²SCAN DFPT Raman tensors and χ⁽²⁾ with their ground state (20 atoms, 54 k-points, further k-points of its own for the field's response): 90 s on 16 vCPUs (AMD EPYC).", "Together these used 32 vCPU-minutes."]}}